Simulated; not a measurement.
{"formula": "WFeB", "space_group": "Pnma", "property": "electric field gradients and quadrupole couplings", "method": {"name": "r²SCAN", "program": "dft", "known_error": "In our tests on 74 crystals, none a known magnet or with a U, 83 quadrupole couplings lay typically 10% from the measured ones, but small ones can be far off, and in four salts with nearly degenerate d orbitals Fe's Mössbauer splittings were mostly 1.6 to 3 times too large."}, "notes": ["The gradients are for atoms at rest. Vzz is the tensor's principal value of largest size. A coupling is the size of eQVzz/h, for the isotope's tabulated quadrupole moment Q (Stone, IAEA, INDC(NDS)-0833, 2021).", "Spin–orbit coupling is left out, which can move the gradients at and beside W. In our tests it moved some heavy elements' by next to nothing, and Bi's in Bi₂Se₃ by over half.", "We haven't compared a gradient at W with measurement, so the known error doesn't cover it.", "The gradients are those of the magnetic state, whose order, uneven filling of the orbitals or slight distortion can give a site a gradient or an asymmetry that the structure's symmetry forbids. Where it makes a site's atoms differ, the largest is given. An NQR line leaves out the hyperfine field of that order, which would split it.", "The remaining notes are on the crystal's structure and ground state.", "r²SCAN puts the magnetic metals Cr, Fe and Co too low in energy beside many of their compounds, so one that has been made can seem unstable, most of all where that element is among its competing phases.", "r²SCAN can give a metal moments that are too large, or that the real one lacks, and can choose the wrong order."], "caution": "Some of these results are doubtful; see the notes after them.", "values": {"sites": {"W": {"Vzz_1e21_V_per_m2": -4.44, "asymmetry": 0.69}, "Fe": {"Vzz_1e21_V_per_m2": -0.7, "asymmetry": 0.63}, "B": {"Vzz_1e21_V_per_m2": -0.19, "asymmetry": 0.84, "Vzz_axis": "along b", "isotope": "11B", "quadrupole_coupling_size_MHz": 0.187, "highest_NQR_line_MHz": 0.104}}}, "structure": {"cell": {"a": 5.798, "b": 3.145, "c": 6.884}, "sites": [["W", "4c", 0.0321, 0.25, 0.1695], ["Fe", "4c", 0.1398, 0.25, 0.5589], ["B", "4c", 0.2624, 0.25, 0.865]], "relaxed_in": "r²SCAN", "starting_structure": "a calculated one from the Materials Project"}, "ground_state": {"method": "r²SCAN", "program": "dft", "energy_above_hull_meV_per_atom": 14, "magnetic_order": "antiferromagnetic"}, "notes_on_the_results": {"notes": ["By Löwdin's projections, B's p orbital along the axis of Vzz holds 0.97 electrons, and the two across it 0.97 each on average. These counts move charge from anions to cations, so they compare only between sites with like neighbours, and to about 0.03 electron. In our tests an imbalance of under 0.2 electron followed the gradient poorly.", "At W and Fe, a coarser mesh of k-points may change the gradient by up to a quarter, or by 0.04 × 10²¹ V/m² where it is small.", "Where the asymmetry is near 1, Vzz's sign and axis say little."]}, "run_times": {"this_property": ["r²SCAN single point with electric field gradients, 2 runs (12 atoms, spin-polarised): 39 s (660 k-points) and 86 s (1,440 k-points) on 16 vCPUs (AMD EPYC).", "r²SCAN single point (12 atoms, 792 k-points, spin-polarised): 69 s on 16 vCPUs (AMD EPYC).", "Together these used 52 vCPU-minutes."]}}